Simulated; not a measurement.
{"formula": "Ba2Ag3ZnIn4", "space_group": "P-4m2", "property": "optical response and colour of a metal", "method": {"name": "r²SCAN", "program": "dft", "known_error": "In our tests on 21 metals, its reflectance near 633 nm missed the measured one by 4 percentage points in the median, but by 19 to 28 in copper, TiN and AuAl₂, and in an earlier test by 38 in VN."}, "notes": ["The spectrum is that of independent particles, without local fields or spin–orbit coupling. The free electrons' damping isn't calculated, but taken as 0.1 eV. The transitions between bands are smeared by 0.1 eV, and their lifetimes, which would smooth peaks and dips, are left out.", "A reflectance is a flat surface's at normal incidence, and the colour is that of its mirror reflection in daylight. They and ε are means over polarisations. The film is free-standing and has that mean ε, and the sunlight is AM1.5G. The sphere is far smaller than the wavelength, and a value for a range is a mean over photon energy. The dip is the lowest clear local minimum from 390 to 750 nm, and its place is only rough.", "r²SCAN puts the filled d bands of Ag too high, so any transitions from them begin too low, in a true metal by some tenths of an eV.", "The lowest plasmon is taken as the first energy at which ε₁ rises through zero with an ε₂ under 2, or under 5 if that zero is sharp. The strongest peak of energy loss can lie far higher. Over 8 eV ε₁ often grazes zero, so the plasmon can be many eV wide, and another zero could have counted. Its energy hasn't been tested against measurement."], "structure": {"cell": {"a": 4.805, "c": 11.55}, "sites": [["Ba", "2g", 0, 0.5, 0.2433], ["Ag", "1a", 0, 0, 0], ["Ag", "2g", 0, 0.5, 0.6346], ["Zn", "1b", 0.5, 0.5, 0], ["In", "1c", 0.5, 0.5, 0.5], ["In", "1d", 0, 0, 0.5], ["In", "2g", 0, 0.5, 0.8794]], "relaxed_in": "r²SCAN", "starting_structure": "a calculated one from the Alexandria database"}, "values": {"unscreened_plasma_energy_of_free_electrons_eV": 4.44, "least_unscreened_plasma_energy_over_polarisations_eV": 3.08, "polarisation_of_plasmon_and_onset": "across c", "lowest_plasmon_eV": 9.51, "interband_onset_eV": null, "reflectance_percent": {"450 nm": 49, "550 nm": 67, "633 nm": 68, "650 nm": 68}, "permittivity_at_633_nm": {"ε1": -12, "ε2": 15}, "dip_in_reflectance": {"wavelength_nm": 400, "reflectance_percent": 43}, "interband_ε2": {"0.5 eV": 65, "0.75 eV": 35, "1 eV": 35, "1.25 eV": 27, "1.5 eV": 24, "2 eV": 13, "3 eV": 6.8, "5 eV": 4.6}, "plasmonic_quality_−ε1/ε2_at_633_nm": 0.82, "colour_CIELAB": {"L*": 85, "a*": -1, "b*": 15, "C*": 15}, "sunlight_absorbed_by_an_opaque_piece_percent": 34, "daylight_through_a_10_nm_film_percent": 36, "width_of_hyperbolic_range_eV": 0.0, "absorption_of_a_small_sphere_in_water_um2_per_um3": {"400 to 700 nm": 27, "700 to 1350 nm": 4.9}, "mean_interband_ε2_from_800_to_2500_nm": 34}, "ground_state": {"method": "r²SCAN", "program": "dft", "energy_above_hull_meV_per_atom": 46, "magnetic_order": "none"}, "notes_on_the_results": {"notes": ["The free electrons' plasma energy is 4.44 eV (5.0 across c and 3.1 along c). The plasmon is given for light polarised across c, where the crystal conducts best. With the transitions between bands, the lowest plasmon lies at 9.51 eV, where that polarisation's ε₁ rises through zero and ε₂, with the free electrons' part, is 0.96.", "Up to 8 eV, the mean ε₂ of the transitions between bands has a local peak of 8.2 at 3.4 eV. For light polarised across c, the ε₂ of the transitions between bands is already over 1 at 0.3 eV, the lowest energy that is looked at, so no onset is given. A clear window, in which it stays under 1 just above the plasmon, is looked for only where the plasmon lies under 5 eV.", "The absorption of a small sphere of it in water has no strong, clear peak between 0.5 and 5 eV, but rises to 98 μm² per μm³ by 5 eV. The sphere's plasmon needs ε₁ near −3.5 and a small ε₂.", "From 2.64 eV to 3.66 eV, ε₁ is negative for one polarisation and positive for another. But to count as hyperbolic it has to be larger in size than ε₂ in both, and no such range is 0.05 eV wide. Within that stretch it comes nearest at 3.12 eV, where ε is −3.0 + 7.0i across c and 2.6 + 8.0i along c."]}, "run_times": {"this_property": ["r²SCAN single point with independent-particle optics (10 atoms, 256 k-points, 128-point k-mesh for the optics, 158 bands, k·p interpolation between the k-points): 2.1 min on 4 vCPUs (AMD EPYC)."]}}